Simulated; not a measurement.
{"formula": "CaMg2Ge", "space_group": "P4/nmm", "property": "relaxed structure and formation energy", "method": {"name": "r²SCAN", "program": "dft", "known_error": "On alloys and other crystals with few anions or none in our tests, it missed measured formation enthalpies by 0.05 eV per atom and volumes by 1.5% on average. Its competing phases and elements may have used any of our builds. Put on one zero, their energies agreed within 0.13 meV per atom in nine of ten, but about one magnetic run in fifty ended in another state."}, "notes": ["A learned potential took the relaxation's first steps, and DFT finished it. No distortion of lower symmetry was looked for, except any that an order of spins or orbitals brings, so the crystal may be unstable against one.", "The hull is built from a list of measured and predicted phases of these elements, in the same method. Most of those were relaxed by a learned potential and then loosely by DFT, which in a few left the potential's cell as it was.", "The states at the Fermi level are averaged over about 0.1 eV.", "A label such as Mg1 counts that element's sites, in the structure's order.", "The formation energy is relative to fcc Ca, hcp Mg and diamond Ge.", "Our list of phases has no other structure of this formula, so none was compared."], "values": {"formation_energy_eV_per_atom": -0.401, "energy_above_hull_meV_per_atom": 94, "cohesive_energy_eV_per_atom": 2.75, "band_gap_eV": 0.0, "states_at_fermi_level_per_eV_per_atom": 0.14, "unenhanced_sommerfeld_coefficient_mJ_per_K2_per_mol_of_atoms": 0.32, "density_g_per_cm3": 2.76, "volume_Å3_per_atom": 24.25, "magnetic_order": "none", "dimensions_of_bonding": 3, "is_polar": false, "nearest_neighbours_Å": {"Mg–Ge": 2.75, "Ca–Ge": 3.18}, "neighbours": {"Ca": "4 Ge at 3.18 Å and 9 Mg (1 at 3.33, 4 at 3.38 and 4 at 3.59 Å)", "Mg1": "4 Ge at 2.75 Å, 4 Mg at 3.05 Å and 4 Ca at 3.38 Å", "Mg2": "1 Ge at 2.78 Å, 5 Ca (1 at 3.33 and 4 at 3.59 Å) and 4 Mg at 3.37 Å", "Ge": "5 Mg (4 at 2.75 and 1 at 2.78 Å) and 4 Ca at 3.18 Å"}, "lowest_mixture_of_other_formulas": [{"formula": "CaMgGe", "space_group": "Pnma", "share_of_atoms": 0.75, "formation_energy_eV_per_atom": -0.661, "structure_is_from": "the Materials Project"}, {"formula": "Mg", "share_of_atoms": 0.25}], "energy_above_that_mixture_meV_per_atom": 94}, "structure": {"origin_choice": 2, "cell": {"a": 4.312, "c": 10.433}, "sites": [["Ca", "2c", 0.25, 0.25, 0.2497], ["Mg", "2a", 0.75, 0.25, 0], ["Mg", "2c", 0.25, 0.25, 0.5688], ["Ge", "2c", 0.25, 0.25, 0.8357]], "relaxed_in": "r²SCAN", "before_relaxation": {"source": "a calculated one from the Alexandria database", "space_group": "P4/nmm", "origin_choice": 2, "cell": {"a": 4.328, "c": 10.496}, "sites": [["Ca", "2c", 0.25, 0.25, 0.2499], ["Mg", "2a", 0.75, 0.25, 0], ["Mg", "2c", 0.25, 0.25, 0.5665], ["Ge", "2c", 0.25, 0.25, 0.8339]]}}, "notes_on_the_results": {"notes": ["No moments survive from a start with parallel spins.", "Its electrons could fill whole bands, but these overlap the next by at least 1.59 eV."]}, "run_times": {"relaxation_and_ground_state": ["The learned potential PET-MAD, first guess at the structure, which DFT may not use (8 atoms): 14 s on 4 vCPUs (AMD EPYC).", "r²SCAN single point, 4 runs (8 atoms): from 7 s (192 k-points, light settings) to 18 s (432 k-points) on 4 vCPUs (Intel Xeon), summing to 56 s.", "r²SCAN relaxation (8 atoms, 196 k-points, 5 steps): 19 s on 4 vCPUs (Intel Xeon).", "r²SCAN single point with band energies (8 atoms, 256 k-points, bands at 115 k-points): 16 s on 4 vCPUs (Intel Xeon).", "Together these used 7.0 vCPU-minutes."]}}